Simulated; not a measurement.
{"material": "amorphous Sb₂₄Ge₁₈S₅₈", "nominal_atomic_percent": {"Ge": 18.0, "S": 58.0, "Sb": 24.0}, "how_its_cells_were_made": "A learned potential (a NEP) cooled 6 melts of about 100 atoms (starting temperature 1200 K) at 0.7 K/ps, under 0.3 GPa, and another, PET-MAD, annealed them. VASP, in r²SCAN+rVV10 without spin, then relaxed each glass's atoms and volume at 0 K. The melts were cooled under a load, which was chosen to bring six trial glasses near their measured densities. So fast a quench leaves more disorder than a real glass has, and the composition may really crystallise or unmix.", "cell": "Number 2 of 6. One cell's values scatter about the glass's.", "atoms_in_the_cell": {"Ge": 18, "S": 58, "Sb": 24}, "structure": {"method": "A learned potential's quench, last relaxed in r²SCAN+rVV10 by our DFT code.", "cubic_cell_side_angstrom": 14.007, "positions_angstrom": {"Ge": [[4.4, 6.87, 10.76], [13.02, 5.39, 6.61], [10.78, 11.33, 11.49], [3.3, 9.21, 8.68], [13.55, 8.86, 2.12], [12.31, 1.09, 7.78], [6.09, 0.58, 2.59], [3.85, 0.45, 5.23], [6.29, 13.2, 11.93], [12.72, 9.44, 12.74], [12.17, 13.93, 4.59], [2.55, 8.14, 11.74], [3.13, 7.95, 2.59], [6.95, 7.76, 8.09], [5.39, 9.88, 11.45], [10.98, 4.79, 12.94], [13.16, 1.2, 1.41], [9.96, 3.61, 6.98]], "S": [[4.34, 4.67, 11.05], [6.19, 2.12, 7.85], [0.33, 9.88, 0.24], [12.42, 12.92, 8.59], [12.96, 10.93, 11.08], [9.93, 1.52, 7.78], [1.48, 8.78, 9.88], [7.04, 11.12, 12.34], [4.98, 10.56, 9.35], [1.16, 4.87, 6.34], [12.43, 2.06, 10.14], [12.52, 2.08, 13.48], [9.77, 7.63, 7.81], [4.41, 1.86, 1.92], [2.49, 13.26, 3.92], [9.24, 12.23, 7.0], [0.98, 7.36, 2.92], [6.46, 9.22, 2.97], [6.76, 4.39, 13.93], [4.28, 7.15, 8.49], [13.25, 10.41, 3.66], [2.98, 10.16, 2.8], [9.85, 8.89, 4.11], [9.55, 10.34, 9.95], [7.21, 5.43, 8.64], [1.08, 2.21, 2.02], [1.73, 1.45, 11.51], [10.09, 4.45, 1.32], [1.5, 1.51, 8.08], [9.62, 3.08, 12.05], [6.02, 0.34, 4.8], [9.44, 6.64, 12.67], [3.97, 13.21, 7.07], [1.8, 12.21, 9.7], [1.1, 4.55, 12.74], [4.13, 7.41, 0.65], [12.65, 5.47, 8.79], [3.51, 9.96, 12.63], [13.6, 13.05, 1.09], [5.81, 12.53, 1.59], [6.84, 7.25, 5.81], [2.57, 9.9, 6.74], [10.38, 13.49, 11.74], [7.02, 13.85, 9.97], [6.89, 0.75, 13.39], [8.34, 3.71, 5.44], [3.91, 6.38, 3.88], [6.31, 7.82, 11.48], [3.35, 2.6, 5.25], [8.01, 1.6, 2.43], [4.1, 13.24, 12.27], [12.58, 7.31, 5.6], [8.64, 12.01, 3.8], [13.01, 7.4, 11.92], [11.76, 7.75, 1.4], [11.54, 1.51, 2.86], [10.68, 10.09, 13.38], [11.79, 3.79, 5.61]], "Sb": [[2.52, 0.26, 1.64], [0.76, 3.03, 9.91], [1.71, 12.24, 7.28], [9.11, 0.51, 0.48], [3.38, 3.78, 13.23], [10.14, 5.46, 9.0], [0.96, 2.48, 5.84], [5.08, 11.09, 3.66], [7.68, 9.45, 5.13], [5.98, 2.11, 10.3], [10.24, 6.63, 4.92], [3.34, 0.13, 10.08], [0.9, 6.91, 13.46], [11.52, 11.45, 6.82], [4.68, 5.23, 1.69], [12.83, 0.23, 11.86], [11.78, 12.08, 2.62], [11.44, 9.19, 8.84], [11.84, 5.62, 2.68], [8.31, 6.16, 0.72], [8.37, 11.77, 1.44], [9.42, 0.02, 5.31], [6.28, 4.28, 6.69], [7.63, 4.33, 11.5]]}}, "density": {"method": "The volume that VASP's r²SCAN+rVV10 gave after the learned potential's quench.", "known_error": "It was about 4% under the measured density in 32 chalcogenide glasses and films.", "g_per_cm3": 3.68}, "thermal_conductivity": {"method": "Calculated by the harmonic theory of Allen and Feldman, in r²SCAN+rVV10 without spin, by our plane-wave PAW DFT code. That relaxed the cell's atoms again at its volume, to 0.003 eV/Å, and found its force constants by perturbation theory, at 300 eV and Γ. They were interpolated to 4×4×4 wavevectors, with the long-ranged forces of the Born charges. A mode's diffusivity sums its couplings to the others by the heat flux, and we gave that sum's delta function a Gaussian's standard deviation of 0.51 meV, which is four spacings of the lower half of the modes. The modes have Bose–Einstein statistics, and the structure is frozen at every temperature. Anharmonicity, the long free paths of sound waves, any electrons' heat and a film's interfaces are left out.", "known_error": "It usually reads low, and it failed its check on changes. For about 35 chalcogenide glasses and films at room temperature, it gave a median of about 0.75 of the measured value, and 0.6 to 1.15 for eight in ten. Most bulk selenides read about 0.7, as did Ge₂Sb₂Te₅, the best-measured film, while one laboratory's films and two Te-rich glasses mostly read high. It followed the changes among bulk Ge–Ga–Se glasses, but among like tellurides it did worse than assuming none. Other temperatures are unchecked, and many such glasses soften or crystallise below 600 K.", "at_300_k_w_per_m_k": 0.174, "along_x_y_and_z_at_300_k_w_per_m_k": [0.182, 0.178, 0.163], "by_temperature_w_per_m_k": {"100 K": 0.143, "150 K": 0.159, "200 K": 0.167, "250 K": 0.172, "300 K": 0.174, "400 K": 0.178, "500 K": 0.179, "600 K": 0.18}}, "dielectric_response": {"method": "Perturbation theory in r²SCAN+rVV10 by our DFT code, on one shifted k-point, with the ions' part from the harmonic modes at Γ. One soft mode can dominate that part in a cell.", "known_error": "These weren't checked against measurements, and defect levels in a quenched cell's gap can inflate them. In 99 chalcogenide cells the electronic constant was a median 6% above that of a method in VASP, and the static one 9%.", "electronic_dielectric_constant": 7.08, "static_dielectric_constant": 14.9, "mean_born_charges_e": {"Ge": 2.4, "S": -1.75, "Sb": 2.44}}, "run_times": ["r²SCAN+rVV10 relaxation, perturbation theory with a field and Allen–Feldman sums in our DFT code (100 atoms): 739 s on 16 vCPUs (AMD EPYC)."]}